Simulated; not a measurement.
{"formula": "Ba2CoZn4", "space_group": "I4/mmm", "property": "relaxed structure and formation energy", "method": {"name": "r²SCAN", "program": "dft", "known_error": "On magnetic metals in our tests, it missed measured formation enthalpies by 0.08 eV per atom and volumes by 2% on average. Its competing phases and elements may have used any of our builds. Put on one zero, their energies agreed within 0.13 meV per atom in nine of ten, but about one magnetic run in fifty ended in another state."}, "notes": ["A learned potential took the relaxation's first steps, and DFT finished it. No distortion of lower symmetry was looked for, except any that an order of spins or orbitals brings, so the crystal may be unstable against one.", "The hull is built from a list of measured and predicted phases of these elements, in the same method. Most of those were relaxed by a learned potential and then loosely by DFT, which in a few left the potential's cell as it was.", "In our tests the cohesive energies of 22 transition metals missed by 0.4 eV per atom on average, and a compound carries its elements' errors in proportion.", "The states at the Fermi level are averaged over about 0.1 eV.", "A label such as Zn1 counts that element's sites, in the structure's order.", "The formation energy is relative to bcc Ba, ferromagnetic fcc Co (lower in r²SCAN than its usual form) and hcp Zn.", "Our list of phases has no other structure of this formula, so none was compared.", "r²SCAN puts the magnetic metals Cr, Fe and Co too low in energy beside many of their compounds, so one that has been made can seem unstable, most of all where that element is among its competing phases. In our tests, the formation energies of CoSb, Co₂P, Zr₂Co, HfCo₂, FeGe, FeSi and Cr₃Si lay about 0.1 to 0.2 eV per atom above measured ones, but those of Pt's alloys with Cr or Fe (CrPt₃, FePt, FePt₃ and Fe₃Pt) lay about as far below.", "r²SCAN can give a metal moments that are too large, or that the real one lacks, and can choose the wrong order."], "values": {"formation_energy_eV_per_atom": -0.06, "energy_above_hull_meV_per_atom": 135, "cohesive_energy_eV_per_atom": 2.16, "band_gap_eV": 0.0, "states_at_fermi_level_per_eV_per_atom": 0.4, "unenhanced_sommerfeld_coefficient_mJ_per_K2_per_mol_of_atoms": 0.95, "density_g_per_cm3": 5.17, "volume_Å3_per_atom": 27.31, "magnetic_order": "antiferromagnetic", "kind_of_order_is_decided_in_this_method": true, "net_moment_μB_per_formula_unit": 0.0, "dimensions_of_bonding": 3, "is_polar": false, "nearest_neighbours_Å": {"Co–Zn": 2.26, "Ba–Zn": 3.37}, "neighbours": {"Ba": "9 Zn (4 at 3.37, 4 at 3.43 and 1 at 3.71 Å)", "Co": "6 Zn (2 at 2.26 and 4 at 2.38 Å) [octahedron]", "Zn1": "2 Co at 2.38 Å (180° apart), 8 Zn (4 at 3.28 and 4 at 3.37 Å) and 4 Ba at 3.43 Å", "Zn2": "1 Co at 2.26 Å, 4 Zn at 3.28 Å and 5 Ba (4 at 3.37 and 1 at 3.71 Å)"}, "lowest_mixture_of_other_formulas": [{"formula": "Ba2Zn3", "space_group": "Immm", "share_of_atoms": 0.612, "formation_energy_eV_per_atom": -0.215, "structure_is_from": "Alexandria"}, {"formula": "BaZn5", "space_group": "Cmcm", "share_of_atoms": 0.245, "formation_energy_eV_per_atom": -0.26, "structure_is_from": "the Materials Project"}, {"formula": "Co", "share_of_atoms": 0.143}], "energy_above_that_mixture_meV_per_atom": 135}, "structure": {"cell": {"a": 4.759, "c": 16.882}, "sites": [["Ba", "4e", 0, 0, 0.3535], ["Co", "2a", 0, 0, 0], ["Zn", "4c", 0, 0.5, 0], ["Zn", "4e", 0, 0, 0.1337]], "relaxed_in": "r²SCAN", "before_relaxation": {"source": "a calculated one from the Alexandria database", "space_group": "I4/mmm", "cell": {"a": 4.81, "c": 16.787}, "sites": [["Ba", "4e", 0, 0, 0.3533], ["Co", "2a", 0, 0, 0], ["Zn", "4c", 0, 0.5, 0], ["Zn", "4e", 0, 0, 0.1364]]}}, "run_times": {"relaxation_and_ground_state": ["The learned potential PET-OMat, first guess at the structure, which DFT may not use (7 atoms): 9 s on 4 vCPUs (AMD EPYC).", "r²SCAN single point, 9 runs: from 8 s (7 atoms, 75 k-points, spin-polarised) to 42 s (7 atoms, 512 k-points, spin-polarised) on 4 vCPUs, summing to 2.9 min.", "r²SCAN single point, 3 runs (14 atoms, spin-polarised): from 8 s (128 k-points, light settings) to 24 s (270 k-points) on 16 vCPUs (AMD EPYC), summing to 43 s.", "r²SCAN relaxation, 5 runs (spin-polarised): from 11 s (7 atoms, 243 k-points, 5 steps) to 14 s (14 atoms, 120 k-points, 4 steps) on 16 vCPUs (AMD EPYC), summing to 61 s.", "r²SCAN single point with band energies (14 atoms, 270 k-points, bands at 128 k-points, spin-polarised): 40 s on 16 vCPUs (AMD EPYC).", "Together these used 51 vCPU-minutes."]}}